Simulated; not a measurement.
{"formula": "La4ZnSn8", "space_group": "Pmm2", "property": "Bader charges", "method": {"name": "r²SCAN, with Bader's analysis of the density", "program": "our DFT code", "known_error": "In our tests on over 100 crystals, our DFT code's and VASP's mean charges of an element differed by 0.01 e in the median, and by about 0.3 e at most, in perchlorates, where our DFT code's match a calculation with all the electrons."}, "notes": ["Sites are numbered by element in the order of the structure's list, and are given only where an element's atoms differ by 0.05 e or more.", "A Bader charge is not an oxidation state: in a salt it's usually smaller, and in an alloy it also counts how the atoms share the space.", "Our own script averages the atoms' charges, and gives any maximum of the density on a bond between two like atoms of a non-metal or metalloid to those atoms.", "Electrons between the atoms, as in an electride, count as an atom's unless the density has a maximum there.", "The values leave out spin–orbit coupling."], "values": {"mean_charges_e": {"La": 1.41, "Zn": -0.22, "Sn": -0.68}, "charges_of_unlike_sites_e": {"La1": 1.43, "La2": 1.36, "La3": 1.39, "La4": 1.44, "Sn1": -0.56, "Sn2": -0.95, "Sn3": -0.82, "Sn4": -0.47, "Sn5": -0.65, "Sn6": -0.48, "Sn7": -0.92, "Sn8": -0.56}, "mean_basin_volumes_Å3": {"La": 24.6, "Zn": 17.9, "Sn": 32.3}}, "structure": {"cell": {"a": 4.447, "b": 4.58, "c": 18.405}, "sites": [["La", "1a", 0, 0, 0], ["La", "1b", 0, 0.5, 0.4894], ["La", "1c", 0.5, 0, 0.2062], ["La", "1d", 0.5, 0.5, 0.7022], ["Zn", "1a", 0, 0, 0.772], ["Sn", "1a", 0, 0, 0.3524], ["Sn", "1a", 0, 0, 0.6321], ["Sn", "1b", 0, 0.5, 0.1564], ["Sn", "1b", 0, 0.5, 0.8584], ["Sn", "1c", 0.5, 0, 0.5318], ["Sn", "1c", 0.5, 0, 0.8588], ["Sn", "1d", 0.5, 0.5, 0.0539], ["Sn", "1d", 0.5, 0.5, 0.3433]], "relaxed_in": "r²SCAN", "starting_structure": "a calculated one from the Alexandria database"}, "ground_state": {"method": "r²SCAN", "program": "our DFT code", "energy_above_hull_meV_per_atom": 14, "magnetic_order": "none"}, "run_times": {"this_property": ["Our DFT code, r²SCAN single point with Bader charges (13 atoms, 224 k-points): 29 s on 16 vCPUs (AMD EPYC)."]}}